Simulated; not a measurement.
{"title": "C₂H₅* → H* + C₂H₄(g), at two neighbouring top atoms (C–C₂H₅ and C–H) on otherwise H-covered diamond(111)", "sort": "β-hydride elimination", "process": "epitaxy on diamond from the vapour, or its doping, pretreatment or contamination", "equation": "C₂H₅* → H* + C₂H₄(g)", "surface": "H-covered diamond(111): unreconstructed. Each dangling bond bears H, except at the reacting site. The site is two neighbouring top atoms (C and C), of which the first bears C₂H₅ and the second H. In the equation, * marks a group on the surface.", "series": [{"series": "β-hydride elimination, as the face changes (reaction: C₂H₅* → H* + C₂H₄(g); crystal: diamond; cover of the other sites: H; other atom's group: H)", "what_changes": "the face", "here": "(111), at two neighbouring top atoms (C–C₂H₅ and C–H)"}], "method": {"slab": "The slab has 6 atomic layers, and was built at the bulk's r²SCAN+rVV10 lattice constants. Its lowest two layers are held, as is the underside's ending of H. The top's reconstruction and cover were chosen, and weren't tested against others. For this record DFT relaxed all but the 48 held atoms of the slab's 134 (C₉₈H₃₆), in a periodic cell of 10.06 by 10.06 Å at 120° (0.88 nm²) that is 22.5 Å high. Any DFT that went into making the slab beforehand, as for its lattice constants, was done in our DFT code, another plane-wave PAW code.", "dft": "Plane-wave PAW DFT in VASP 6.6.1, with a cutoff of 500 eV, a 2×2 mesh of k-points shifted from Γ by 0.5 and 0.5 of a step, Gaussian smearing of 0.02 eV and a dipole correction. Each gas is one molecule in a box, at the same cutoff. The PAW datasets are VASP's C_GW_new and H_GW, whose projectors are applied in real space on slabs. Structures were converged on r²SCAN+rVV10's own forces, to 0.03 eV/Å unless a doubt says otherwise, by our optimiser, in which a learned potential only chooses the next point. Each energy is then a single point from a fresh start, with its total moment held at a whole number. Where a closed shell on a slab had orbitals that polarise easily, or a narrow gap, a start with opposed moments was tried too, and a triplet if that won, if the gap was narrow or, in r²SCAN+rVV10, if one atom had filled and empty levels close together. A molecule with a small gap was tried at other total moments. Other methods began from r²SCAN+rVV10's moments, and on a slab kept an open shell's total. The lowest state is given, and that search can miss a lower one. The values in HSE06-D3(BJ), rev-vdW-DF2 and RPBE are such single points on r²SCAN+rVV10's structures, and not those methods' own minima or saddles. RPBE has no dispersion term, so can put a state that dispersion binds, as it does a large adsorbed molecule, far too high. Short launches in RPBE start each run, seed its spins, and print the charges of r²SCAN+rVV10's orbitals, which they then hold still. Their energies and forces, of which VASP can warn, aren't used.", "search": "Paths were searched with the potential PET-MAD (PET-MAD-S 1.6, learned from r²SCAN without spin), with D3(BJ) added. From 1 choice of reacting atoms it relaxed 292 poses with the bonds half made, tried to climb from 13 of them to saddles, and drove the bonds from 30 other starts, and found 23 paths, repeats included. 3 of the lowest paths were then tried in DFT. A path, or another reaction altogether, may exist.", "zero_point_terms": "They are harmonic, from the vibrations of 11 atoms at and around the reacting bonds, with all the others held. Each is for r²SCAN+rVV10's own states, and needn't suit a method whose value is between others. DFT's are from central differences of 0.03 Å, which soften the turning of an X–H, so that a free H₂'s or HF's reads up to about 200i cm⁻¹. "}, "known_errors": ["Too few measurements were found to check this sort of step. Against 2 barriers to ethylene's leaving from ethyl groups on Si(001), with and without Ge, with zero-point terms added and the lowest of our mechanisms for each, r²SCAN+rVV10 was off by 0.06 eV on average (3% of their mean size), and too high in 1. On the same structures the error was 0.17 eV (9%) in HSE06-D3(BJ), 0.16 eV (8%) in rev-vdW-DF2, 0.59 eV (31%) in RPBE. Both references rest on desorption peaks with an assumed prefactor, and are uncertain by about 15%. These checks, and any counts of repeated searches, are from calculations in our DFT code, another code. On our DFT code's structures for 81 cases, VASP's barriers and energies differed from that code's by a mean 0.016 eV in r²SCAN+rVV10 (1.4% of their mean size), by 0.009 eV or less in HSE06-D3(BJ) and RPBE (under 1%), and by 0.031 eV in rev-vdW-DF2 (3%). In the 38 quickest of 64 cases that were repeated whole, r²SCAN+rVV10's values differed by a median 0.013 eV (1%). But three of those searches ended with another path or site, and had values up to fourfold, or 1.5 eV, apart.", "In 94 random steps of this kind, a second search with two to four times the tries found a path more than 0.1 eV lower, or one with no barrier, in 6, where barriers averaged 1.0 eV. Six slower ones hadn't ended, and neither search can find a mechanism that wasn't among its routes.", "In our DFT code, a finer k-mesh moved barriers and reaction energies by under 0.01 eV on average (under 1%), and by 0.17 eV at most.", "Energies are electronic ones, extrapolated to no smearing, with no zero-point, thermal or entropy terms and no spin–orbit coupling. They hold for this slab and coverage, and the slab's size wasn't varied for this case."], "reacting_bonds": {"where_the_product's_search_began": "the group's β H atom goes to the C atom that bore the alkyl", "bonds_to_form": ["H131–C6"], "bonds_to_break": ["C129–H131", "C6–C128"], "bonds_free_to_break_or_stay": ["C6–C129"]}, "outcome": "No path for this step was found, so the barrier is unknown. One search ended thus: “The search hadn't ended after 361 DFT calculations.” The product is the lowest that a separate search with the potential found, relaxed by DFT.", "values": [{"quantity": "barrier", "definition": "No path was found.", "eV": null}, {"quantity": "reaction energy", "definition": "The energy of the products apart less that of the surface before the step. It's negative where the step releases energy.", "eV": {"r²SCAN+rVV10": 0.51, "HSE06-D3(BJ)": 0.57, "rev-vdW-DF2": 0.44, "RPBE": -0.36}, "agreement": "The slab's 3 methods with dispersion agree on the sign, and span 0.13 eV, or 25% of r²SCAN+rVV10's value. RPBE, without dispersion, has the opposite sign to r²SCAN+rVV10.", "zero_point_term_to_add_eV": {"r²SCAN+rVV10": -0.14}}], "notes": ["HSE06-D3(BJ)'s exact exchange is on VASP's coarser grid (PRECFOCK = Fast). "], "states": {"about": "All of these are r²SCAN+rVV10's, unless a key names another method. An atom's number is its place in the cell, and a bonded neighbour is any atom within about 1.3 times the sum of the covalent radii, which at a saddle can be a mere contact. Energies count from the surface before the step, with any arriving gas far away. Stiff vibrations are the harmonic ones above 1300 cm⁻¹, of the atoms around the reacting bonds alone. A slab's gap and edges are those of the whole thin slab at its k-points, surface states and underside included, so they aren't the material's own. Those points omit Γ, so they can overstate even the slab's gap, and serve only to compare states. Where a molecule has no bound empty level, its LUMO is a state of its box. The dipole is the whole cell's, and is positive where its positive end is on top. Bader's charges are from VASP's smooth valence density, in basins that critic2 found, and in tests lay up to 0.23 e from those of our DFT code (about 6% of Si's, and 10% of H's). Bader's charges are left out where their basins were doubtful, and on a slab with covalent bonds between like atoms, where their signs can mislead. Hirshfeld's are on another scale, and are usually several times smaller. ", "in_order": [{"state": "the surface before the step", "is": "a minimum", "energy_eV": 0.0, "lengths_Å": {"H131–C6": 3.17, "C129–H131": 1.09, "C6–C128": 1.58, "C6–C129": 2.8}, "bonded_neighbours_Å": {"C6": "C22 1.55, C23 1.56, C18 1.56, C128 1.58", "C128": "H134 1.09, H133 1.09, C129 1.54, C6 1.58", "C129": "H131 1.09, H132 1.09, H130 1.10, C128 1.54", "H131": "C129 1.09"}, "bader_charges_e": {"C6": 0.02, "C128": 0.03, "C129": 0.06, "H131": -0.03}, "hirshfeld_charges_e": {"C6": 0.02, "C128": -0.06, "C129": -0.11, "H131": 0.03}, "gap_eV": {"r²SCAN+rVV10": 3.33, "HSE06-D3(BJ)": 3.7}, "band_edges_from_the_vacuum_eV": {"r²SCAN+rVV10": {"highest_filled": -3.89, "lowest_empty": -0.56}, "HSE06-D3(BJ)": {"highest_filled": -4.33, "lowest_empty": -0.63}}, "dipole_e_Å": -0.01}, {"state": "the surface after the step", "is": "a minimum", "lengths_Å": {"H131–C6": 1.11}, "stiff_vibrations_per_cm": [1314, 1314, 2922], "bonded_neighbours_Å": {"C6": "H131 1.11, C23 1.53, C22 1.53, C18 1.53", "H131": "C6 1.11"}, "bader_charges_e": {"C6": -0.01, "H131": -0.01}, "hirshfeld_charges_e": {"C6": -0.03, "H131": 0.03}, "gap_eV": {"r²SCAN+rVV10": 3.38, "HSE06-D3(BJ)": 3.72}, "band_edges_from_the_vacuum_eV": {"r²SCAN+rVV10": {"highest_filled": -3.99, "lowest_empty": -0.61}, "HSE06-D3(BJ)": {"highest_filled": -4.42, "lowest_empty": -0.69}}, "dipole_e_Å": -0.06}, {"state": "the leaving gas", "is": "a molecule of C₂H₄", "stiff_vibrations_per_cm": [1375, 1465, 1679, 3115, 3129, 3191, 3220], "bonded_neighbours_Å": {"C128": "H134 1.09, H133 1.09, C129 1.32", "C129": "H132 1.09, H130 1.09, C128 1.32"}, "hirshfeld_charges_e": {"C128": -0.09, "C129": -0.09}, "homo_lumo_gap_eV": {"r²SCAN+rVV10": 6.23, "HSE06-D3(BJ)": 7.09}}]}, "structures": {"about": "Positions in Å of the reacting groups and the atoms that hold them, with the vacuum along +z. The slab is periodic in its plane, so two bonded atoms may be printed a cell apart. The minima and saddles are r²SCAN+rVV10's.", "the surface before the step": "C6 2.51 2.91 11.78; C18 2.51 1.45 11.23; C22 1.26 3.63 11.23; C23 3.77 3.63 11.23; C128 2.56 2.81 13.36; C129 2.04 3.85 14.38; H130 2.27 3.45 15.38; H131 2.52 4.83 14.31; H132 0.96 4.00 14.34; H133 2.05 1.89 13.64; H134 3.60 2.63 13.64", "the surface after the step": "C6 2.52 2.90 11.68; C18 2.52 1.45 11.20; C22 1.26 3.63 11.20; C23 3.77 3.63 11.20; H131 2.52 2.91 12.79"}, "run_times": ["relaxations with the learned potential PET-MAD and D3(BJ) (134 atoms): 66 s on 8 vCPUs (AMD EPYC).", "search for the step's paths with the learned potential PET-MAD and D3(BJ), 2 runs (134 atoms): 2,952 to 7,584 s each on 16 vCPUs (AMD EPYC).", "r²SCAN+rVV10 relaxation in VASP, with the learned potential PET-MAD choosing the steps, 4 runs (128 to 134 atoms): 335 to 507 s each on 32 vCPUs (AMD EPYC, Intel Xeon).", "r²SCAN+rVV10 single point in VASP, after a rough start in RPBE, 4 runs (128 to 134 atoms): 259 to 411 s each on 32 vCPUs (AMD EPYC, Intel Xeon).", "r²SCAN+rVV10 search for saddles and their ends in VASP, with the learned potential PET-MAD choosing the steps, 2 runs (134 atoms): 29,929 to 86,575 s each on 32 vCPUs (Intel Xeon).", "search for the lowest product with the learned potential PET-MAD and D3(BJ) (134 atoms): 340 s on 16 vCPUs (Intel Xeon).", "r²SCAN+rVV10 relaxation of a molecule in VASP, with the learned potential PET-MAD choosing the steps (6 atoms): 133 s on 8 vCPUs (AMD EPYC).", "r²SCAN+rVV10 single point of a molecule in VASP, after a rough start in RPBE (6 atoms): 89 s on 8 vCPUs (AMD EPYC).", "rev-vdW-DF2 single point of a molecule in VASP, after a rough start in RPBE (6 atoms): 50 s on 8 vCPUs (AMD EPYC).", "RPBE single point of a molecule in VASP, after a rough start in RPBE (6 atoms): 20 s on 8 vCPUs (AMD EPYC).", "HSE06-D3(BJ) single point of a molecule in VASP, after a rough start in RPBE (6 atoms): 24 s on 8 vCPUs (Intel Xeon).", "rev-vdW-DF2 single point in VASP, after a rough start in RPBE, 4 runs (128 to 134 atoms): 202 to 244 s each on 16 vCPUs (AMD EPYC, Intel Xeon).", "RPBE single point in VASP, after a rough start in RPBE, 4 runs (128 to 134 atoms): 184 to 248 s each on 16 vCPUs (AMD EPYC, Intel Xeon).", "HSE06-D3(BJ) single point in VASP, after a rough start in RPBE, 4 runs (128 to 134 atoms): 833 to 1,267 s each on 32 vCPUs (AMD EPYC, Intel Xeon).", "r²SCAN+rVV10 force constants by finite differences in VASP, 4 runs (128 to 134 atoms): 2,320 to 6,429 s each on 32 vCPUs (AMD EPYC, Intel Xeon).", "r²SCAN+rVV10 force constants by finite differences in VASP (6 atoms): 1,102 s on 8 vCPUs (AMD EPYC)."]}